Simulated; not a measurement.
{"formula": "MnAl2Sb2(PO4)6", "space_group": "P2_1/c", "property": "relaxed structure and formation energy", "method": {"name": "r²SCAN+U (U = 1.7 eV on Mn)", "program": "dft", "known_error": "On oxides and halides with a U in our tests, it missed measured formation enthalpies by 0.03 eV per atom and volumes by 1% on average. Its competing phases and elements may have used any of our builds. Put on one zero, their energies agreed within 0.13 meV per atom in nine of ten, but about one magnetic run in fifty ended in another state."}, "notes": ["A learned potential took the relaxation's first steps, and DFT finished it. No distortion of lower symmetry was looked for, except any that an order of spins or orbitals brings, so the crystal may be unstable against one.", "The values with spin–orbit coupling rest on a further run, with no atom moved and the spins started along c. All the others leave it out.", "The hull is built from a list of measured and predicted phases of these elements, in the same method. Most of those were relaxed by a learned potential and then loosely by DFT, which in a few left the potential's cell as it was.", "The energies of the metals with a U, and of O₂, F₂ and Cl₂, each have a shift that is fitted to measured formation enthalpies.", "A label such as P1 counts that element's sites, in the structure's order.", "In our tests on oxides of divalent Mn or Ni, the gap in r²SCAN with a U was mostly too narrow, by up to 1.8 eV.", "r²SCAN+U can choose the wrong magnetic order, or give one to a crystal that really has none."], "caution": "Some of these results are doubtful; see the notes after them.", "values": {"formation_energy_eV_per_atom": -2.463, "energy_above_hull_meV_per_atom": 5, "band_gap_eV": 3.15, "gap_is_direct": true, "least_direct_gap_eV": 3.15, "density_g_per_cm3": 3.55, "volume_Å3_per_atom": 12.31, "magnetic_order": "ferromagnetic", "kind_of_order_is_decided_in_this_method": false, "net_moment_μB_per_formula_unit": 5.0, "formation_energy_with_spin_orbit_eV_per_atom": -2.461, "band_gap_with_spin_orbit_eV": 3.15, "dimensions_of_bonding": 3, "is_polar": false, "nearest_neighbours_Å": {"P–O": 1.49, "Al–O": 1.84, "Sb–O": 1.93, "Mn–O": 2.21}, "neighbours": {"Mn": "6 O (2 at 2.21, 2 at 2.23 and 2 at 2.27 Å)", "Al": "6 O at 1.84 to 1.96 Å [AlO₆ octahedron, angles 81 to 95°]", "Sb": "6 O (1 at 1.93, 2 at 1.94 and 3 at 1.95 Å) [SbO₆ octahedron, angles 85 to 95°]", "P1, P2 and P3": "4 O at 1.49 to 1.56 Å", "O1, O2 and O4": "1 P at 1.53 to 1.54 Å, 1 Al at 1.91 to 1.96 Å (P–O–Al 136 to 139°) and 1 Mn at 2.21 to 2.27 Å", "O3, O5 and O7": "1 P at 1.49 to 1.50 Å and 1 Al at 1.84 to 1.85 Å (P–O–Al 156 to 159°)", "O6, O8, O9, O10, O11 and O12": "1 P at 1.54 to 1.56 Å and 1 Sb at 1.93 to 1.95 Å (P–O–Sb 139 to 153°)"}, "shortest_distances_of_other_pairs_Å": {"Mn–Al": 2.97}, "lowest_mixture_of_other_formulas": [{"formula": "SbO(PO4)", "space_group": "C2/c", "share_of_atoms": 0.4, "formation_energy_eV_per_atom": -2.045, "structure_is_from": "the Materials Project"}, {"formula": "AlPO4", "space_group": "P3_221", "share_of_atoms": 0.257, "formation_energy_eV_per_atom": -2.959, "structure_is_from": "the Materials Project"}, {"formula": "AlP3O9", "space_group": "P2_1/c", "share_of_atoms": 0.186, "formation_energy_eV_per_atom": -2.657, "structure_is_from": "the Materials Project"}, {"formula": "Mn2P2O7", "space_group": "C2/m", "share_of_atoms": 0.157, "formation_energy_eV_per_atom": -2.459}], "energy_above_that_mixture_meV_per_atom": -5}, "structure": {"cell": {"a": 11.989, "b": 8.471, "c": 8.487, "beta": 90.09}, "sites": [["Mn", "2a", 0, 0, 0], ["Al", "4e", 0.1396, 0.001, 0.7118], ["Sb", "4e", 0.3579, 0.5003, 0.7767], ["P", "4e", 0.101, 0.1479, 0.3582], ["P", "4e", 0.2408, 0.7115, 0.5007], ["P", "4e", 0.39, 0.1393, 0.6484], ["O", "4e", 0.0104, 0.0685, 0.2577], ["O", "4e", 0.0909, 0.1715, 0.8474], ["O", "4e", 0.0996, 0.1024, 0.5292], ["O", "4e", 0.1579, 0.6037, 0.4161], ["O", "4e", 0.1794, 0.6853, 0.1145], ["O", "4e", 0.2103, 0.0943, 0.275], ["O", "4e", 0.2834, 0.0794, 0.7159], ["O", "4e", 0.3108, 0.6939, 0.8807], ["O", "4e", 0.3313, 0.6074, 0.5791], ["O", "4e", 0.4043, 0.1803, 0.1525], ["O", "4e", 0.4043, 0.1015, 0.472], ["O", "4e", 0.4874, 0.0683, 0.7431]], "relaxed_in": "r²SCAN+U (U = 1.7 eV on Mn)", "before_relaxation": {"source": "a calculated one from the Alexandria database", "space_group": "P2_1/c", "cell": {"a": 12.109, "b": 8.549, "c": 8.584, "beta": 90.27}, "sites": [["Mn", "2a", 0, 0, 0], ["Al", "4e", 0.1401, 0.0008, 0.7112], ["Sb", "4e", 0.3575, 0.5004, 0.7782], ["P", "4e", 0.1009, 0.1479, 0.3585], ["P", "4e", 0.2409, 0.7115, 0.5011], ["P", "4e", 0.39, 0.1392, 0.6489], ["O", "4e", 0.0098, 0.0685, 0.2589], ["O", "4e", 0.091, 0.1715, 0.8471], ["O", "4e", 0.1002, 0.1031, 0.529], ["O", "4e", 0.1581, 0.6041, 0.416], ["O", "4e", 0.1797, 0.6848, 0.1134], ["O", "4e", 0.2091, 0.0939, 0.2738], ["O", "4e", 0.2836, 0.079, 0.7153], ["O", "4e", 0.312, 0.6961, 0.8813], ["O", "4e", 0.3314, 0.6072, 0.5796], ["O", "4e", 0.4043, 0.1805, 0.1532], ["O", "4e", 0.4051, 0.1036, 0.4727], ["O", "4e", 0.4869, 0.0671, 0.7436]]}}, "notes_on_the_results": {"notes": ["The lowest orders that were compared lie within 1 meV per magnetic atom of each other, so in this method the crystal would order only below about 10 K, if at all, unless other pairs of spins couple more strongly.", "Through its 6 O, Mn shares faces with 2 Al, and corners with 6 P. Through its 6 O, Al shares a face with 1 Mn, and corners with 6 P. Through its 6 O, Sb shares corners with 6 P. Through its 4 O, P1 shares corners with 2 Mn, 3 Al and 1 Sb. Through its 4 O, P2 shares corners with 1 Mn, 2 Al and 2 Sb. Through its 4 O, P3 shares corners with 1 Al and 3 Sb.", "The formation energy is relative to Mn's fitted energy, fcc Al, rhombohedral Sb, black P (measured enthalpies usually start from red P or else from white P, which lies higher) and O₂'s fitted energy.", "The crystal lies 5 meV per atom above another structure of this formula, one from the Materials Project in space group R-3. That structure has a formation energy of −2.468 eV per atom and 12.1 Å³ per atom, and is listed with 35 atoms in its primitive cell. On its own mesh of k-points, that structure's gap is 4.2 eV in r²SCAN+U (a full calculation may find another magnetic order, and a gap that differs by about 1 eV).", "The magnetic order is undecided, since the lowest states are too close to rank with confidence.", "The gap depends on the order: in r²SCAN+U and on the same k-points, another state, with opposed spins and no net moment, has a gap that is 0.12 eV wider.", "Occupations of the d shells' natural orbitals, out of 1 for each spin, with U = 1.7 eV on Mn: Mn, majority 1.00 × 2, 0.99 × 3 and minority 0.08, 0.07, 0.02 × 2, 0.01.", "The band gap is direct, at Γ. Both edges of the gap belong to the majority spin."]}, "run_times": {"relaxation_and_ground_state": ["The learned potential PET-OMat, first guess at the structure, which DFT may not use (70 atoms): 16 s on 4 vCPUs (AMD EPYC).", "r²SCAN+U single point, 12 runs (spin-polarised): from 16 s (140 atoms, 9 k-points, light settings) to 2.4 min (70 atoms, 60 k-points) on 16 vCPUs, summing to 9.1 min.", "r²SCAN+U relaxation (70 atoms, 12 k-points, spin-polarised, 6 steps): 58 s on 16 vCPUs (Intel Xeon).", "r²SCAN+U single point with band energies, 3 runs (70 atoms, spin-polarised): from 22 s (8 k-points, bands at 12 k-points) to 2.0 min (60 k-points, bands at 5 k-points) on 16 vCPUs, summing to 3.7 min.", "r²SCAN+U+SOC single point with band energies (70 atoms, 8 k-points, bands at 12 k-points): 2.6 min on 16 vCPUs (Intel Xeon).", "Together these used 4.4 vCPU-hours."]}}